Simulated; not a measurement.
{"title": "On α-PdCl₂(110), one Pd atom takes 1 NH₃", "sort": "ligand addition", "process": "A model of a step in thermal atomic layer etching. Materials and reagents are varied systematically, so this pair needn't be a known or workable etch.", "surface": "α-PdCl₂(110). The reacting atom is one of the top Pd atoms, chosen for its low coordination. It starts with 4 Cl as neighbours, of which no Cl is terminal.", "notation": "Each energy is that of its equation's right side less the left, so it's negative where energy is released. What isn't in square brackets is a gas.", "series": [{"series": "On chlorides, heavier halides and chlorinated surfaces, a metal atom takes 1 NH₃", "what_changes": "the surface", "here": "α-PdCl₂(110)"}, {"series": "On α-PdCl₂(110), one Pd atom takes 1 of a neutral base", "what_changes": "the ligand", "here": "NH₃"}, {"series": "On α-PdCl₂(110), one Pd atom takes one NH₃ after another", "what_changes": "their number", "here": 1}], "method": {"slab": "The slab was cut from the crystal, at r²SCAN+rVV10's lattice, as a stoichiometric and nonpolar one whose ending the learned potential PET-MAD chose. Both its sides were relaxed in r²SCAN+rVV10 before its lowest atoms were held. For this record DFT relaxed all but the 20 held atoms of the slab's 72 (Pd₂₄Cl₄₈), in a periodic cell of 13.30 by 13.30 Å at 61° (1.55 nm²) that is 30 Å high.", "dft": "Plane-wave PAW DFT in our DFT code, with a cutoff of 570 eV (around which the plane waves fade out), a 2×2 mesh of k-points shifted from Γ by 0.5 and 0.5 of a step, Gaussian smearing of 0.02 eV and a dipole correction. Each gas is one molecule in a box, at the same cutoff. Structures were converged on r²SCAN+rVV10's own forces, to 0.03 eV/Å unless a doubt says otherwise, by our optimiser, in which a learned potential only chooses the next point. Each energy is then a single point with a search for lower electronic states, magnetic ones included. The values in HSE06-D3(BJ), rev-vdW-DF2 and RPBE are such single points on r²SCAN+rVV10's structures, and not those methods' own minima or saddles. RPBE has no dispersion term, so can put a state that dispersion binds, as it does a large adsorbed molecule, far too high.", "search": "Each changed surface was searched with the potential PET-MAD-S 1.6, learned from r²SCAN without spin, with D3(BJ) added, in 192 to 624 relaxations from random starts, short hot dynamics, ligands placed anew and hops of anions. Only forms in which every ligand is whole and bonded to the reacting atom, and no other metal atom has moved by over 1.6 Å, were counted. Those counts include a deeper search, from new starts and with more moves of anions, for the surface without its Pd atom and 2 Cl. The vacancy was also searched without the limit on moves. Molecules' shapes and spins were searched with the learned potential OrbMol-v2. DFT relaxed the lowest one or few of each, and its own lowest is given. A lower form may exist.", "crystal": "The bulk crystal is PdCl₂ in the space group Pnnm, relaxed in r²SCAN+rVV10, with a 6×2×6 mesh of k-points."}, "known_errors": ["This sort of step hasn't been checked against measurements on surfaces.", "A search with twice the effort and another seed led DFT to a form of one of the changed surfaces over 0.1 eV lower in 11 of 46 repeated cases (by up to 1.33 eV). Those repeats were made without any deeper search. On halides, slabs with 1.5 to 2.1 times the atoms changed 12 cases' energies by 0.076 eV on average (2.1% of their mean size), and by at most 0.22. VASP, on the same structures and where it found the same total moments, changed 26 cases' energies by 0.035 eV on average (1.3% of their mean size), and by at most 0.18. A finer k-mesh changed 24 cases' energies by 0.007 eV on average (0.2% of their mean size), and by at most 0.08.", "With two or more ligands on the atom, one search alone can miss a far lower form. ", "Molecules and crystals passed our check of the changes between like cases, against measured or tabulated enthalpies, which include the vibrations that these energies lack. r²SCAN+rVV10's mean errors, with their shares of the enthalpies' mean size, were 0.17 eV (5%) for 19 sublimations of halides, 0.10 eV (9%) for 13 gaseous dimers and adducts, 0.31 eV (33%) for 9 gas reactions that each exchange two to four F for Cl (half of it from InF₃ alone) and 0.33 eV (35%) for 4 reactions that form gaseous acetylacetonates. In the first two groups its values mostly lie above the enthalpies. On r²SCAN+rVV10's structures the four shares were 4, 8, 50 and 52% in HSE06-D3(BJ); 11, 10, 39 and 46% in rev-vdW-DF2; 43, 42, 41 and 53% in RPBE; 4, 5, 35 and 24% in ωB97M-V.", "Energies are electronic ones, extrapolated to no smearing, with no zero-point, thermal or entropy terms and no spin–orbit coupling. They hold for this slab and coverage, and the slab's size wasn't varied for this case.", "These are differences between minima. No barrier was calculated, nor any decomposition of the ligands, and each gas is the one written molecule, though some would condense or form larger ones."], "values": [{"quantity": "energy to take up the last ligand", "definition": "[the starting surface] + NH₃ → [the surface with 1 NH₃ on its Pd atom]", "eV": {"r²SCAN+rVV10": -0.51, "HSE06-D3(BJ)": -0.45, "rev-vdW-DF2": -0.52, "RPBE": -0.44}, "agreement": "The 3 methods with dispersion agree on the sign, and span 0.07 eV, or 14% of r²SCAN+rVV10's value. RPBE, without dispersion, has the same sign as r²SCAN+rVV10."}, {"quantity": "energy for the atom to leave with its ligands", "definition": "[the surface with 1 NH₃ on its Pd atom] → [the surface without its Pd atom and 2 Cl] + PdCl₂(NH₃)", "eV": {"r²SCAN+rVV10": 4.06, "HSE06-D3(BJ)": 4.29, "rev-vdW-DF2": 3.55, "RPBE": 1.52}, "agreement": "The 3 methods with dispersion agree on the sign, and span 0.74 eV, or 18% of r²SCAN+rVV10's value. RPBE, without dispersion, has the same sign as r²SCAN+rVV10."}, {"quantity": "energy for the atom to leave as its plain halide", "definition": "[the starting surface] → [the surface without its Pd atom and 2 Cl] + PdCl₂", "eV": {"r²SCAN+rVV10": 5.25, "HSE06-D3(BJ)": 5.58, "rev-vdW-DF2": 4.62, "RPBE": 2.37}, "agreement": "The 3 methods with dispersion agree on the sign, and span 0.96 eV, or 18% of r²SCAN+rVV10's value. RPBE, without dispersion, has the same sign as r²SCAN+rVV10."}, {"quantity": "energy of the whole removal from this site", "definition": "[the starting surface] + NH₃ → [the surface without its Pd atom and 2 Cl] + PdCl₂(NH₃)", "eV": {"r²SCAN+rVV10": 3.56, "HSE06-D3(BJ)": 3.84, "rev-vdW-DF2": 3.03, "RPBE": 1.07}, "agreement": "The 3 methods with dispersion agree on the sign, and span 0.81 eV, or 23% of r²SCAN+rVV10's value. RPBE, without dispersion, has the same sign as r²SCAN+rVV10."}, {"quantity": "energy of the vacancy's healing", "definition": "[the surface without its Pd atom and 2 Cl] → [the surface without its Pd atom and 2 Cl, with its other metal atoms free to change sites]", "eV": {"r²SCAN+rVV10": -1.26, "HSE06-D3(BJ)": -1.17, "rev-vdW-DF2": -1.23, "RPBE": -1.37}, "agreement": "The 3 methods with dispersion agree on the sign, and span 0.09 eV, or 7% of r²SCAN+rVV10's value. RPBE, without dispersion, has the same sign as r²SCAN+rVV10."}, {"quantity": "energy of the whole removal from the bulk crystal", "definition": "[one Pd atom's share of the bulk crystal] + NH₃ → PdCl₂(NH₃)", "eV": {"r²SCAN+rVV10": 1.26, "HSE06-D3(BJ)": 1.3, "rev-vdW-DF2": 1.1, "RPBE": 0.18}, "agreement": "The 3 methods with dispersion agree on the sign, and span 0.20 eV, or 16% of r²SCAN+rVV10's value. RPBE, without dispersion, has the same sign as r²SCAN+rVV10."}], "notes": ["With 1 NH₃, 1 of the surface's own Cl has gone to a new site, and that state's energy includes this, on which the methods can differ much.", "For PdCl₂, a form whose total moment is 2 μB smaller lies only 0.21 eV higher in r²SCAN+rVV10. The other methods didn't calculate it.", "The energies of leaving and removal are to the vacancy at the atom's own site. Adding the energy of healing gives them once its neighbours have moved."], "states": {"about": "All of these are r²SCAN+rVV10's, unless a key names another method. An atom's number is its place in the cell, and a bonded neighbour is any atom within about 1.3 times the sum of the covalent radii. Atoms' moments are Hirshfeld's. A slab's gap and edges are those of the whole thin slab at its k-points, surface states and underside included, so they aren't the material's own. Those points omit Γ, so they can overstate even the slab's gap, and serve only to compare states. Where a molecule has no bound empty level, its LUMO is a state of its box. The dipole is the whole cell's, and is positive where its positive end is on top. Numbers differ from state to state. Positions are those of the reacting atom, its ligands and their bonded neighbours, or of the atoms around a vacancy, with the vacuum along +z.", "each": [{"state": "the starting surface", "formula": "Pd₂₄Cl₄₈", "bonded_neighbours_Å": {"Pd15": "Cl58 2.31, Cl59 2.31, Cl60 2.31, Cl69 2.31"}, "bonds_that_tie_it_to_the_surface_Å": {"Pd15": [2.31, 2.31, 2.31, 2.31]}, "bader_charges_e": {"Pd15": 0.69}, "gap_eV": {"r²SCAN+rVV10": 1.17, "HSE06-D3(BJ)": 2.55}, "band_edges_from_the_vacuum_eV": {"r²SCAN+rVV10": {"highest_filled": -6.67, "lowest_empty": -5.5}, "HSE06-D3(BJ)": {"highest_filled": -7.51, "lowest_empty": -4.96}}, "dipole_e_Å": 0.0, "positions_Å": "Pd15 13.48 4.01 14.07; Cl58 12.97 1.76 14.23; Cl59 11.26 4.66 14.22; Cl60 13.98 6.27 14.00; Cl69 15.70 3.36 14.00"}, {"state": "the surface with 1 NH₃ on its Pd atom", "formula": "Pd₂₄NH₃Cl₄₈", "other_starts_relaxed_by_dft_lie_higher_by_eV": [0.0], "bonded_neighbours_Å": {"Pd15": "N73 2.02, Cl60 2.31, Cl58 2.32, Cl59 2.35"}, "bonds_that_tie_it_to_the_surface_Å": {"Pd15": [2.31, 2.32, 2.35]}, "ligands'_bonds_to_metal_atoms_Å": ["NH₃: N73–Pd15 2.02"], "rise_from_its_starting_place_Å": 0.02, "bader_charges_e": {"Pd15": 0.72, "N73": -1.05, "sum over the ligands": 0.25}, "gap_eV": {"r²SCAN+rVV10": 0.87, "HSE06-D3(BJ)": 2.2}, "band_edges_from_the_vacuum_eV": {"r²SCAN+rVV10": {"highest_filled": -6.82, "lowest_empty": -5.95}, "HSE06-D3(BJ)": {"highest_filled": -7.66, "lowest_empty": -5.46}}, "dipole_e_Å": -0.4, "positions_Å": "Pd15 13.54 4.04 14.09; Cl58 13.20 1.84 14.74; Cl59 11.28 4.59 14.35; Cl60 13.93 6.31 13.84; N73 15.50 3.74 13.68; H74 15.99 3.61 14.57; H75 15.90 4.53 13.17; H76 15.62 2.89 13.12"}, {"state": "NH₃", "formula": "NH₃", "bader_charges_e": {"N1": -1.05}}, {"state": "the surface without its Pd atom and 2 Cl", "formula": "Pd₂₃Cl₄₆", "other_starts_relaxed_by_dft_lie_higher_by_eV": [0.06, 0.14, 0.23, 0.41], "bonded_neighbours_Å": {"Cl57": "Pd16 2.24", "Cl66": "Pd21 2.24", "Pd16": "Cl57 2.24, Cl60 2.31, Cl59 2.38, Cl41 2.42", "Pd21": "Cl66 2.24, Cl65 2.31, Cl62 2.38, Cl40 2.42"}, "gap_eV": {"r²SCAN+rVV10": 0.56, "HSE06-D3(BJ)": 1.68}, "dipole_e_Å": -0.51, "positions_Å": "Pd16 12.09 7.14 13.87; Pd21 15.55 1.28 13.87; Cl57 14.22 6.67 14.40; Cl66 16.16 3.37 14.40"}, {"state": "PdCl₂(NH₃)", "formula": "PdNH₃Cl₂", "other_starts_relaxed_by_dft_lie_higher_by_eV": [0.0, 0.12], "bonded_neighbours_Å": {"Pd1": "N4 1.98, Cl3 2.26, Cl2 2.26"}, "bader_charges_e": {"Pd1": 0.71, "Cl2": -0.53, "Cl3": -0.53, "N4": -0.98}, "homo_lumo_gap_eV": {"r²SCAN+rVV10": 1.29, "HSE06-D3(BJ)": 2.63}, "positions_Å": "Pd1 7.99 7.20 7.82; Cl2 9.88 6.35 6.91; Cl3 6.09 8.00 8.73; N4 8.91 8.93 8.14; H5 8.49 9.63 7.54; H6 9.89 8.80 7.92; H7 8.77 9.19 9.11"}, {"state": "PdCl₂", "formula": "PdCl₂", "other_starts_relaxed_by_dft_lie_higher_by_eV": [0.21], "bonded_neighbours_Å": {"Pd1": "Cl2 2.18, Cl3 2.18"}, "bader_charges_e": {"Pd1": 0.68, "Cl3": -0.34}, "moments_muB": {"molecule": 2.0, "Pd1": 1.11, "Cl2": 0.44, "Cl3": 0.44}}, {"state": "the surface without its Pd atom and 2 Cl, with its other metal atoms free to change sites", "formula": "Pd₂₃Cl₄₆", "other_starts_relaxed_by_dft_lie_higher_by_eV": [0.2], "bonded_neighbours_Å": {"Pd7": "Cl54 2.34, Cl42 2.34, Cl66 2.35, Cl57 2.35", "Cl66": "Pd21 2.31, Pd7 2.35", "Cl57": "Pd16 2.31, Pd7 2.35", "Pd21": "Cl66 2.31, Cl40 2.32, Cl62 2.32, Cl65 2.35", "Pd16": "Cl57 2.31, Cl41 2.32, Cl59 2.32, Cl60 2.35"}, "gap_eV": {"r²SCAN+rVV10": 1.15, "HSE06-D3(BJ)": 2.52}, "dipole_e_Å": -0.06}]}, "run_times": ["r²SCAN+rVV10 relaxation in our DFT code, with the learned potential PET-MAD choosing the steps, 10 runs (69 to 76 atoms): 73 to 872 s each on 16 vCPUs (AMD EPYC, Intel Xeon).", "r²SCAN+rVV10 single point in our DFT code, with a search for lower electronic states, 10 runs (69 to 76 atoms): 281 to 1,418 s each on 16 vCPUs (AMD EPYC, Intel Xeon).", "search for low forms with the learned potential PET-MAD and D3(BJ), 5 runs (69 to 76 atoms): 975 to 2,567 s each on 16 vCPUs (AMD EPYC, Intel Xeon).", "search for low forms with the learned potential PET-MAD and D3(BJ) (72 atoms): 935 s on 32 vCPUs (AMD EPYC).", "rev-vdW-DF2 single point in our DFT code, with a search for lower electronic states, 4 runs (69 to 76 atoms): 170 to 235 s each on 16 vCPUs (AMD EPYC).", "RPBE single point in our DFT code, with a search for lower electronic states, 4 runs (69 to 76 atoms): 154 to 343 s each on 16 vCPUs (AMD EPYC).", "HSE06-D3(BJ) single point in our DFT code, with a search for lower electronic states, 2 runs (69 to 72 atoms): 30 to 31 s each on one H200.", "HSE06-D3(BJ) single point in our DFT code, with a search for lower electronic states, 2 runs (69 to 76 atoms): 49 to 82 s each on one H100.", "search for a molecule's low forms with the learned potential OrbMol-v2, 3 runs (3 to 7 atoms): 14 to 17 s each on 8 vCPUs (AMD EPYC, Intel Xeon).", "r²SCAN+rVV10 relaxation of a molecule in our DFT code, with the learned potential OrbMol-v2 choosing the steps, 6 runs (3 to 7 atoms): 15 to 282 s each on 16 vCPUs (AMD EPYC, Intel Xeon).", "r²SCAN+rVV10 single point of a molecule in our DFT code, with a search for lower electronic states, 6 runs (3 to 7 atoms): 36 to 270 s each on 8 vCPUs (AMD EPYC, Intel Xeon).", "rev-vdW-DF2 single point of a molecule in our DFT code, with a search for lower electronic states, 3 runs (3 to 7 atoms): 23 to 94 s each on 8 vCPUs (AMD EPYC, Intel Xeon).", "RPBE single point of a molecule in our DFT code, with a search for lower electronic states, 3 runs (3 to 7 atoms): 12 to 50 s each on 8 vCPUs (AMD EPYC, Intel Xeon).", "HSE06-D3(BJ) single point of a molecule in our DFT code, with a search for lower electronic states, 2 runs (4 to 7 atoms): 23 to 135 s each on 8 vCPUs (AMD EPYC, Intel Xeon).", "ωB97M-V single point of a molecule in our DFT code, with a search for lower electronic states (4 atoms): 68 s on 8 vCPUs (AMD EPYC).", "a run of our DFT code that needed more memory (7 atoms): 256 s on 8 vCPUs (Intel Xeon).", "ωB97M-V single point of a molecule in our DFT code, with a search for lower electronic states (7 atoms): 122 s on 16 vCPUs (AMD EPYC).", "HSE06-D3(BJ) single point of a molecule in our DFT code, with a search for lower electronic states (3 atoms): 18 s on one H200.", "ωB97M-V single point of a molecule in our DFT code, with a search for lower electronic states (3 atoms): 37 s on one H200.", "r²SCAN+rVV10 single point of the bulk crystal in our DFT code, with a search for lower electronic states (6 atoms): 10 s on 16 vCPUs (AMD EPYC).", "rev-vdW-DF2 single point of the bulk crystal in our DFT code, with a search for lower electronic states (6 atoms): 7 s on 16 vCPUs (AMD EPYC).", "RPBE single point of the bulk crystal in our DFT code, with a search for lower electronic states (6 atoms): 5 s on 16 vCPUs (AMD EPYC).", "HSE06-D3(BJ) single point of the bulk crystal in our DFT code, with a search for lower electronic states (6 atoms): 12 s on one H200."]}